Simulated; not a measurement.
{"formula": "Y5PdAg4", "space_group": "P4/mmm", "property": "relaxed structure and formation energy", "method": {"name": "r²SCAN", "program": "dft", "known_error": "On alloys and other crystals with few anions or none in our tests, it missed measured formation enthalpies by 0.05 eV per atom and volumes by 1.5% on average. Its competing phases and elements may have used any of our builds. Put on one zero, their energies agreed within 0.13 meV per atom in nine of ten, but about one magnetic run in fifty ended in another state."}, "notes": ["A learned potential took the relaxation's first steps, and DFT finished it. No distortion of lower symmetry was looked for, except any that an order of spins or orbitals brings, so the crystal may be unstable against one.", "The hull is built from a list of measured and predicted phases of these elements, in the same method. Most of those were relaxed by a learned potential and then loosely by DFT, which in a few left the potential's cell as it was.", "In our tests the cohesive energies of 22 transition metals missed by 0.4 eV per atom on average, and a compound carries its elements' errors in proportion.", "The states at the Fermi level are averaged over about 0.1 eV.", "A label such as Y1 counts that element's sites, in the structure's order.", "The formation energy is relative to hcp Y (ferromagnetic in r²SCAN, unlike the real metal; the moments lower that metal by about 40 meV per Y atom), fcc Pd (ferromagnetic in r²SCAN, unlike the real metal; the moments lower that metal by about 10 meV per Pd atom) and fcc Ag.", "Our list of phases has no other structure of this formula, so none was compared."], "structure": {"cell": {"a": 3.584, "c": 18.155}, "sites": [["Y", "1a", 0, 0, 0], ["Y", "2g", 0, 0, 0.2026], ["Y", "2g", 0, 0, 0.4063], ["Pd", "1d", 0.5, 0.5, 0.5], ["Ag", "2h", 0.5, 0.5, 0.1011], ["Ag", "2h", 0.5, 0.5, 0.3037]], "relaxed_in": "r²SCAN", "before_relaxation": {"source": "a calculated one from the Alexandria database", "space_group": "P4/mmm", "cell": {"a": 3.603, "c": 18.292}, "sites": [["Y", "1a", 0, 0, 0], ["Y", "2g", 0, 0, 0.2033], ["Y", "2g", 0, 0, 0.4068], ["Pd", "1d", 0.5, 0.5, 0.5], ["Ag", "2h", 0.5, 0.5, 0.1015], ["Ag", "2h", 0.5, 0.5, 0.3037]]}}, "values": {"formation_energy_eV_per_atom": -0.434, "energy_above_hull_meV_per_atom": 9, "cohesive_energy_eV_per_atom": 4.05, "band_gap_eV": 0.0, "states_at_fermi_level_per_eV_per_atom": 0.6, "unenhanced_sommerfeld_coefficient_mJ_per_K2_per_mol_of_atoms": 1.42, "density_g_per_cm3": 6.99, "volume_Å3_per_atom": 23.32, "magnetic_order": "none", "dimensions_of_bonding": 3, "is_polar": false, "nearest_neighbours_Å": {"Y–Pd": 3.05, "Y–Ag": 3.13}, "neighbours": {"Y1": "8 Ag at 3.13 Å and 6 Y (4 at 3.58 and 2 at 3.68 Å)", "Y2": "8 Ag at 3.13 Å and 6 Y (4 at 3.58, 1 at 3.68 and 1 at 3.70 Å)", "Y3": "4 Pd at 3.05 Å, 4 Ag at 3.15 Å and 6 Y (1 at 3.40, 4 at 3.58 and 1 at 3.70 Å)", "Pd": "8 Y at 3.05 Å, 2 Ag at 3.56 Å and 4 Pd at 3.58 Å", "Ag1": "8 Y at 3.13 Å and 6 Ag (4 at 3.58, 1 at 3.67 and 1 at 3.68 Å)", "Ag2": "8 Y (4 at 3.13 and 4 at 3.15 Å), 1 Pd at 3.56 Å and 5 Ag (4 at 3.58 and 1 at 3.68 Å)"}, "lowest_mixture_of_other_formulas": [{"formula": "YAg", "space_group": "Pm-3m", "share_of_atoms": 0.8, "formation_energy_eV_per_atom": -0.323, "structure_is_from": "the Materials Project"}, {"formula": "YPd", "space_group": "Cmcm", "share_of_atoms": 0.2, "formation_energy_eV_per_atom": -0.921, "structure_is_from": "the Materials Project"}], "energy_above_that_mixture_meV_per_atom": 9}, "notes_on_the_results": {"notes": ["The relaxed crystal is itself among the listed phases, one from Alexandria.", "No lower state came from starting with parallel or opposed spins."]}, "run_times": {"relaxation_and_ground_state": ["The learned potential PET-MAD, first guess at the structure, which DFT may not use (10 atoms): 11 s on 4 vCPUs (AMD EPYC).", "r²SCAN single point, 12 runs (10 atoms): from 10 s (144 k-points, light settings) to 24 s (144 k-points, spin-polarised, light settings) on 4 vCPUs (AMD EPYC), summing to 3.4 min.", "r²SCAN single point, 2 runs (20 atoms, spin-polarised, light settings): 12 s (81 k-points) and 13 s (72 k-points) on 16 vCPUs (AMD EPYC).", "r²SCAN relaxation, 2 runs (10 atoms, 4 steps): 11 s (162 k-points) and 13 s (392 k-points) on 16 vCPUs (AMD EPYC).", "r²SCAN single point with band energies (10 atoms, 256 k-points, bands at 124 k-points): 12 s on 16 vCPUs (AMD EPYC).", "Together these used 30 vCPU-minutes."]}}